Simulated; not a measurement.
{"formula": "CsCuS", "space_group": "Pnma", "property": "band gap", "method": {"name": "HSE06, without phonons or spin–orbit coupling, but for the values that name the coupling", "program": "dft", "known_error": "In our tests on 80 compounds of Cu or Ag, HSE06 missed the measured gap by 0.35 eV on average, and was usually too narrow."}, "caution": "The crystal's structure or ground state is in some doubt; see the notes after the results.", "values": {"band_gap_eV": 2.54, "gap_type": "direct", "valence_top_at": "Γ", "conduction_bottom_at": "Γ", "least_direct_gap_eV": 2.54, "band_gap_with_spin_orbit_eV": 2.53}, "structure": {"cell": {"a": 10.029, "b": 5.019, "c": 7.788}, "sites": [["Cs", "4c", 0.1736, 0.25, 0.3696], ["Cu", "4a", 0, 0, 0], ["S", "4c", 0.567, 0.25, 0.7057]], "relaxed_in": "r²SCAN+rVV10", "starting_structure": "a calculated one, made by putting other elements into a structure from the Materials Project or the Crystallography Open Database and relaxing it with the learned potential PET-OMat"}, "ground_state": {"method": "r²SCAN+rVV10", "program": "dft", "energy_above_hull_meV_per_atom": 0, "band_gap_eV": 1.61, "magnetic_order": "none"}, "notes_on_the_results": {"notes": ["The gap with spin–orbit coupling is HSE06's, less the 0.01 eV that the coupling takes from the gap in r²SCAN on this structure.", "The remaining notes are on the crystal's structure and ground state.", "The crystal's relaxation moved far from the starting structure."]}, "run_times": {"this_property": ["HSE06 single point with band energies (12 atoms, 45 k-points, bands at 3 k-points): 35 s on 16 vCPUs (Intel Xeon).", "r²SCAN single point, 2 runs (12 atoms): 13 s (45 k-points) and 18 s (96 k-points) on 4 vCPUs (Intel Xeon).", "r²SCAN single point with band energies (12 atoms, 45 k-points, bands at 63 k-points): 14 s on 16 vCPUs (Intel Xeon).", "r²SCAN single point with band energies (12 atoms, 45 k-points, bands at 4 k-points): 11 s on 4 vCPUs (Intel Xeon).", "r²SCAN+SOC single point with band energies (12 atoms, 45 k-points, with a search for the band edges over many further k-points): 34 s on 16 vCPUs (Intel Xeon).", "Together these used 25 vCPU-minutes.", "Of these, the runs added for a study of the band edges with spin–orbit coupling (methods run: r²SCAN, r²SCAN+SOC) used 16 vCPU-minutes.", "A calculation may also rest on runs that weren't added for it."]}}